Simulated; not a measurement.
{"formula": "Ca3RhIn3Ge2", "space_group": "P-62m", "property": "relaxed structure and formation energy", "method": {"name": "r²SCAN", "program": "dft", "known_error": "On alloys and other crystals with few anions or none in our tests, it missed measured formation enthalpies by 0.05 eV per atom and volumes by 1.5% on average. Its competing phases and elements may have used any of our builds. Put on one zero, their energies agreed within 0.13 meV per atom in nine of ten, but about one magnetic run in fifty ended in another state."}, "notes": ["A learned potential took the relaxation's first steps, and DFT finished it. No distortion of lower symmetry was looked for, except any that an order of spins or orbitals brings, so the crystal may be unstable against one.", "The hull is built from a list of measured and predicted phases of these elements, in the same method. Most of those were relaxed by a learned potential and then loosely by DFT, which in a few left the potential's cell as it was.", "In our tests the cohesive energies of 22 transition metals missed by 0.4 eV per atom on average, and a compound carries its elements' errors in proportion.", "The states at the Fermi level are averaged over about 0.1 eV.", "The formation energy is relative to fcc Ca, fcc Rh, tetragonal In and diamond Ge.", "Our list of phases has no other structure of this formula, so none was compared."], "structure": {"cell": {"a": 7.339, "c": 4.392}, "sites": [["Ca", "3f", 0.4143, 0, 0], ["Rh", "1a", 0, 0, 0], ["In", "3g", 0.7579, 0, 0.5], ["Ge", "2d", "1/3", "2/3", 0.5]], "relaxed_in": "r²SCAN", "before_relaxation": {"source": "a calculated one from the Alexandria database", "space_group": "P-62m", "cell": {"a": 7.381, "c": 4.441}, "sites": [["Ca", "3f", 0.4135, 0, 0], ["Rh", "1a", 0, 0, 0], ["In", "3g", 0.7576, 0, 0.5], ["Ge", "2d", "1/3", "2/3", 0.5]]}}, "values": {"formation_energy_eV_per_atom": -0.663, "energy_above_hull_meV_per_atom": 43, "cohesive_energy_eV_per_atom": 3.62, "band_gap_eV": 0.0, "states_at_fermi_level_per_eV_per_atom": 0.63, "unenhanced_sommerfeld_coefficient_mJ_per_K2_per_mol_of_atoms": 1.47, "density_g_per_cm3": 5.78, "volume_Å3_per_atom": 22.76, "magnetic_order": "none", "dimensions_of_bonding": 3, "is_polar": false, "nearest_neighbours_Å": {"Rh–In": 2.82, "In–Ge": 2.84, "Ca–Rh": 3.04}, "neighbours": {"Ca": "1 Rh at 3.04 Å, 4 Ge at 3.12 Å, 6 In (2 at 3.34 and 4 at 3.44 Å) and 4 Ca at 3.83 Å", "Rh": "6 In at 2.82 Å and 3 Ca at 3.04 Å", "In": "2 Rh at 2.82 Å, 2 Ge at 2.84 Å, 2 In at 3.08 Å and 6 Ca (2 at 3.34 and 4 at 3.44 Å)", "Ge": "3 In at 2.84 Å and 6 Ca at 3.12 Å"}, "lowest_mixture_of_other_formulas": [{"formula": "CaIn2", "space_group": "P6_3/mmc", "share_of_atoms": 0.5, "formation_energy_eV_per_atom": -0.594, "structure_is_from": "the Materials Project"}, {"formula": "CaRh2Ge2", "space_group": "I4/mmm", "share_of_atoms": 0.278, "formation_energy_eV_per_atom": -0.867, "structure_is_from": "the Materials Project"}, {"formula": "CaGe", "space_group": "Cmcm", "share_of_atoms": 0.222, "formation_energy_eV_per_atom": -0.757, "structure_is_from": "the Materials Project"}], "energy_above_that_mixture_meV_per_atom": 43}, "notes_on_the_results": {"notes": ["No moments survive from a start with parallel spins."]}, "run_times": {"relaxation_and_ground_state": ["The learned potential PET-MAD, first guess at the structure, which DFT may not use (9 atoms): 11 s on 4 vCPUs (AMD EPYC).", "r²SCAN single point, 4 runs (9 atoms): from 14 s (200 k-points, light settings) to 27 s (539 k-points) on 4 vCPUs (AMD EPYC), summing to 84 s.", "r²SCAN relaxation (9 atoms, 225 k-points, 5 steps): 26 s on 4 vCPUs (AMD EPYC).", "r²SCAN relaxation (9 atoms, 539 k-points, 4 steps): 14 s on 16 vCPUs (AMD EPYC).", "r²SCAN single point with band energies (9 atoms, 243 k-points, bands at 116 k-points): 15 s on 16 vCPUs (AMD EPYC).", "Together these used 16 vCPU-minutes."]}}